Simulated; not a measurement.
{"title": "Selective deposition: Hf(NMe₂)₄ [tetrakis(dimethylamido)hafnium] on a layer of the inhibitor Si(nPr)(OMe)₃ [trimethoxy(propyl)silane] on bare W(110)", "layer": {"each_molecule_binds_by": "Si(nPr)(OMe)₃ → SiC₅H₁₃O₂* + CH₂O* + ½ H₂", "molecules_in_the_full_cell": 3, "molecules_per_nm2": 2.0, "note": "The layer is taken as given here, whether or not it would form and last at a process's temperature."}, "notation": "A star marks what is bound to the surface, and an inhibitor's group is written as its formula in square brackets.", "series": [{"series": "Selective deposition: Hf(NMe₂)₄ [tetrakis(dimethylamido)hafnium] on a layer of Si(nPr)(OMe)₃ [trimethoxy(propyl)silane] on each surface", "what_changes": "the surface"}, {"series": "Selective deposition: each precursor on a layer of Si(nPr)(OMe)₃ [trimethoxy(propyl)silane] on bare W(110)", "what_changes": "the precursor"}, {"series": "Selective deposition: Hf(NMe₂)₄ [tetrakis(dimethylamido)hafnium] on a layer of each inhibitor on bare W(110)", "what_changes": "the inhibitor"}], "method": {"slab": "The slab was cut from the bulk crystal, with 4 atomic layers. The lowest 2 are held at the bulk's places. Its pattern was then repeated in a wider cell. Learned potentials proposed the layer's packing. For this record DFT relaxed all but the 42 held atoms of the slab's 159 (W₈₄Si₃C₁₈H₄₅O₉), in a periodic cell of 12.94 by 12.94 Å at 118° (1.48 nm²) that is 30 Å high. Those atoms and that height are the full layer's.", "dft": "Plane-wave PAW DFT, with a cutoff of 540 eV (around which the plane waves fade out), a 2×2 mesh of k-points shifted from Γ by 0.5 and 0.5 of a step, Gaussian smearing of 0.2 eV and a dipole correction. Each gas is one molecule in a box, at the same cutoff. Structures were converged on r²SCAN+rVV10's own forces, to 0.05 eV/Å, or at worst 0.1, unless a doubt says otherwise, by our optimiser, in which a learned potential only chooses the next point. Each energy is then a single point with a search for lower electronic states, magnetic ones included. The values in optB88-vdW and rev-vdW-DF2 are such single points on r²SCAN+rVV10's structures, and not those methods' own minima or saddles.", "search": "The structures were proposed by the potential PET-MAD (PET-MAD-S 1.6, learned from r²SCAN without spin), with D3(BJ) added. For binding, the whole precursor was dropped on the layer from up to 32 starts, and the lowest were briefly annealed with the layer. A reaction's own start counts as bound too, unless the potential's way in to it has a hump that would hinder it. A lower start behind such a hump is noted, or listed as a reaction if it binds by over 1.8 eV. Each search's energies count from the lowest, in DFT, of a few forms of the layer alone, among them any lower one that it had itself made. These reactions were searched, unless a note says otherwise: the sort that is fastest on the clean face and up to two others, at the roomiest places that the layer leaves, and the likeliest of a few sorts of attack on the inhibitor. For each, the precursor was lowered into the layer from up to 32 starts, held with its bonds half made, and annealed. The lowest structures were climbed to saddles, or scanned along those bonds. Where the top was low, the precursor was also drawn back out by stages, to look for a higher point on its way in. DFT then converged the best path's top and its products, but didn't follow the path between them. A saddle has a negative curvature in DFT along the reacting bonds, and may have soft unstable motions besides. Where none was reached, the top is a structure that springs held, without the springs' energy, which can lie above or below the true saddle. Where the way in has a top too, the values are for the one whose free energy at 500 K is estimated to be higher, and each rate takes whichever is higher by its own method and temperature. A second learned potential also annealed some of the best structures, and its structure is used where DFT found that clearly lower. A lower pose or path, or another reaction altogether, may exist.", "warnings": "The optimiser's points go through the program's interface for dynamics, which can warn of a trajectory's energy whenever the search jumps to an unrelated structure. A real change of electronic state at a given structure shows against its single point, and is then listed as a doubt.", "states": "All of these are r²SCAN+rVV10's, unless a key names another method. An atom's number is its place in the cell, and a bonded neighbour is any atom within about 1.3 times the sum of the covalent radii, which at a saddle can be a mere contact. Energies count from the surface before the step, with any arriving gas far away. The dipole is the whole cell's, and is positive where its positive end is on top. The room above a site is the mean distance to the inhibitors' nearest heavy atom from points 1.5, 3 and 4.5 Å above it, each counted up to 6 Å. Positions are those of the precursor and the atoms that hold it, with the vacuum along +z.", "rates": "Rates are by transition-state theory, from each named method's energies on r²SCAN+rVV10's structures, with a value for each temperature. The spread is the range of the methods' logarithms. rev-vdW-DF2 and optB88-vdW are close kin, so their agreement shows little. Gases are ideal, with their translation, rigid rotation, symmetry number and spin. Estimated vibrations come from a rule of ours, which turns a gas's rigid motions into soft vibrations and is fitted to calculated ones, so their prefactors are only typical ones. On 919 calculated states, most of them outside that fit, it misses the free energy's thermal part by 12% on average (about 13-fold in a rate at 280 °C), and by far more with bulky ligands, so it's shifted to match a like calculated state where there is one. For a bulky precursor that is bonded or reacting on an insulator's layer, that shift instead comes from fits of ours to how tightly its structure is held, made on about 4,000 calculated states. With each face left out in turn, they miss those states' thermal part by 5% on average (about threefold in a rate at 250 °C). They're less sure in the most crowded states, and at a top that is no saddle. On a conductor's layer the same fits are used, and are less sure, since they were made on insulators. They're corrected there by half of their mean miss on the clean face, for that precursor or else for others. Every site is taken to cover 0.2 nm², to match the calculated one, to ignore its neighbours and to trap each molecule that strikes it while it's empty. Desorption follows from that by detailed balance. “At once” marks a constant over kT/h, about 10¹³ s⁻¹, where this theory fails and no spread is given. A reaction's rate is how fast an unreacted site is converted for good, if that were its only reaction. A product can fall back until its by-product leaves, or until a further step uses it up, which is assumed to take a second. Only the time that a site spends unreacted is counted, so a rate can exceed that step's. An H atom that splits off an arriving molecule on a metal is assumed not to return. The rate includes the wait for a molecule, so it can't exceed the collisions, and methods that all reach that limit may still differ on the barrier. Tunnelling, other conformers and a weakly bound molecule's free gliding are left out, so the spread isn't the whole error. These are single steps on an ideal face, and not rates of growth."}, "known_errors": ["This method's transition states missed our check against measurements: r²SCAN+rVV10 put 18 of 19, mostly of small molecules on silicon and metals, lower against the gas than experiments do, and was off by 0.38 eV on average (76% of their mean size, or 3.7 decades in a rate at 250 °C), and rev-vdW-DF2 by 0.30 eV (59%). A second check judged r²SCAN+rVV10's mean errors by pass marks that we fixed beforehand. Its measurements are mostly of small molecules, and its desorptions mostly of weakly bound ones, near 200 K. The 55 free-energy barriers to desorption from metals were 22% off, mostly too high, which passes, but is no better than guessing one value for all (rev-vdW-DF2 was 30% off, mostly too low, and misses). Without Au and Ag r²SCAN+rVV10's error is 32%, which would miss. The 31 on bare oxides and graphite were 18% off, which passes (rev-vdW-DF2 was 29% off, and misses). The 20 prefactors of desorption were 1.5 decades off, mostly too high, which only just passes, but is no better than guessing one value for all. The 16 free-energy barriers to a first reaction on metals were 26% off, mostly too low, which misses (rev-vdW-DF2 was 26% off, mostly too low, and misses). The 14 free-energy barriers to a layer's decomposition on metals were 51% off, mostly too high, which misses, and is no better than guessing one value for all (rev-vdW-DF2 was 50% off, and misses). The worst was four times too high, in a perfect layer that left its fragments no free site, and 3 more layers gave no value. The 10 chances that a precursor reacts at a collision were 4.2 decades off, too high in 8, which misses, and is no better than guessing one value for all (rev-vdW-DF2 was 4.0 decades off, too high in 8, and misses). About half of those references are our estimates from the dose that saturates a face, whereas the calculation is for its best site. The 12 chances that H₂ or CH₄ reacts at a collision with a metal were 1.6 decades off, too high in 12, which passes (rev-vdW-DF2 was 1.0 decades off, too high in 10, and passes). The 43 full layers' densities were 27% off, which misses. On metals the outcome was right for 42 of 43 molecules that react on heating, and 18 of 27 that leave whole, which misses. Another 5 of its slowest cases hadn't ended. No rate was checked for a precursor of Mo, Ru or Hf, on a native oxide, or for any precursor on a layer.", "The layer is one packing in a small periodic cell, on an ideal slab, and a missing molecule repeats in every cell. A real layer has a range of gaps, and boundaries and dirt, and can spread aside to make room. A co-reactant can also change it, as by hydrolysing a silane's remaining ligands. So these numbers don't say whether a real film grows. No barrier in a layer has been checked against a measurement.", "Forty cases on layers were searched again, from another seed and with twice the effort. In r²SCAN+rVV10, 76 bound states moved by 0.06 eV on average (5% of the binding), and three were lower by 0.2 to 0.9 eV. 126 reactions' tops moved by 0.15 eV (13% of their mean distance from the gas's level): 12 were lower by 0.2 to 1.3 eV, and 14 higher by 0.2 to 1.0. So the fastest rate at 250 °C moved over a hundredfold on 17 of 75 faces. Both searches share their potentials and their rules for sites, and can miss the same path.", "Outside the rates, energies are electronic ones, extrapolated to no smearing, with no zero-point, thermal or entropy terms and no spin–orbit coupling. They hold for this slab and coverage, and the slab's size wasn't varied for this case.", "These are calculated steps on ideal slabs, and no forecast of whether or where a film grows, even where the methods agree. A rule that we built on such steps called 22 of 50 published cases of selective deposition rightly (44%), where always saying “no selectivity” gets 25."], "on_the_full_layer": {"the_layer_alone": {"room_above_the_roomiest_site_Å": 2.2, "work_function_eV": 2.88, "dipole_e_Å": 1.77}, "binding": {"doubts": ["Some of these results are doubtful; see the notes after them."], "value": {"quantity": "adsorption energy of the whole precursor, which is negative where it binds", "eV": {"r²SCAN+rVV10": -0.89, "optB88-vdW": -1.1, "rev-vdW-DF2": -0.74}, "agreement": "The slab's 3 methods with dispersion agree on the sign, and span 0.36 eV, or 40% of r²SCAN+rVV10's value."}, "held_by": "no bond or hydrogen bond, going by distances", "shortest_distances_Å": {"its H to an inhibitor's H": 2.02}, "height_of_its_Hf_above_the_undisturbed_layer's_highest_heavy_atom_Å": 1.0, "bader_charge_of_the_bound_molecule_e": 0.01, "notes_on_the_results": {"doubts": ["The search moved inhibitors by up to 2.4 Å across the face, and the energies include that. No barrier to those moves was calculated, so the layer may block more than this shows."]}}, "reactions": [{"sort": "scission of one of its C–H bonds", "equation": "Hf(NMe₂)₄ → C₈H₂₃HfN₄* + H*, by C–H scission", "outcome": "DFT converged a saddle.", "doubts": ["Some of these results are doubtful; see the notes after them."], "values": [{"quantity": "energy of the saddle, from the layer and the gas apart", "eV": {"r²SCAN+rVV10": 0.51, "optB88-vdW": 0.45, "rev-vdW-DF2": 0.78}, "agreement": "The slab's 3 methods with dispersion agree on the sign, and span 0.33 eV, or 65% of r²SCAN+rVV10's value."}, {"quantity": "barrier, from the bound precursor to the saddle", "eV": {"r²SCAN+rVV10": 1.41, "optB88-vdW": 1.54, "rev-vdW-DF2": 1.51}, "agreement": "The slab's 3 methods with dispersion span 0.13 eV, or 9% of r²SCAN+rVV10's value."}, {"quantity": "that top less the same reaction's on the clean face, each from its own reactants apart, in its own cell and at its own best site, which needn't be the same one", "eV": {"r²SCAN+rVV10": 4.13, "optB88-vdW": 3.37, "rev-vdW-DF2": 3.82}, "agreement": "The slab's 3 methods with dispersion agree on the sign, and span 0.76 eV, or 18% of r²SCAN+rVV10's value."}, {"quantity": "reaction energy with all the products on the surface, from the layer and the gas apart", "eV": {"r²SCAN+rVV10": -0.39, "optB88-vdW": -0.27, "rev-vdW-DF2": 0.01}, "agreement": "The slab's 3 methods with dispersion lie on both sides of zero, and span 0.40 eV, or 103% of r²SCAN+rVV10's value."}], "states": [{"state": "the reaction's top", "energy_eV": 0.51, "lengths_Å": {"C190–H196": 1.59, "H196–W82": 1.83, "C190–W82": 2.54}, "height_of_its_Hf_above_the_undisturbed_layer's_highest_heavy_atom_Å": -0.6, "bonded_neighbours_Å": {"W82": "H196 1.83, C190 2.54, 10 W at 2.66 to 3.23", "C190": "H194 1.08, H195 1.09, N189 1.41, W82 2.54", "H196": "W82 1.83, W65 2.12"}, "bader_charges_e": {"W82": 0.27, "C190": 0.22, "H196": -0.23}, "work_function_eV": 2.71, "dipole_e_Å": 1.91}, {"state": "the products on the surface", "energy_eV": -0.39, "lengths_Å": {"C190–H196": 4.07, "H196–W82": 3.66, "C190–W82": 2.19}, "height_of_its_Hf_above_the_undisturbed_layer's_highest_heavy_atom_Å": -0.7, "bonded_neighbours_Å": {"W82": "H195 1.94, C190 2.19, 10 W at 2.67 to 3.22", "C190": "H194 1.08, H195 1.21, N189 1.39, W82 2.19", "H196": "W64 1.87, W65 2.03, W69 2.04"}, "bader_charges_e": {"W82": 0.26, "C190": 0.11, "H196": -0.48}, "work_function_eV": 2.55, "dipole_e_Å": 2.04}], "positions_Å": {"the reaction's top": "W65 2.13 6.52 12.59; W82 -0.35 5.40 12.73; Hf160 -0.88 6.92 17.99; C161 -0.24 9.72 19.30; N162 0.18 8.37 19.00; C163 1.47 8.09 19.59; H164 -0.28 9.90 20.38; H165 -1.23 9.93 18.89; H166 0.46 10.47 18.87; H167 1.46 8.27 20.67; H168 1.76 7.05 19.44; H169 2.27 8.73 19.17; C170 -3.98 6.91 18.66; N171 -2.82 7.51 18.05; C172 -3.15 8.80 17.48; H173 -3.73 5.93 19.08; H174 -4.80 6.77 17.93; H175 -4.39 7.53 19.47; H176 -2.29 9.26 16.98; H177 -3.95 8.73 16.73; H178 -3.49 9.51 18.25; C179 -0.98 5.44 20.60; N180 -0.80 5.28 19.17; C181 -0.64 3.89 18.81; H182 -1.09 6.50 20.86; H183 -1.87 4.91 20.96; H184 -0.11 5.05 21.17; H185 -1.55 3.31 19.05; H186 0.20 3.42 19.35; H187 -0.44 3.79 17.74; C188 1.42 6.51 16.42; N189 0.01 6.21 16.25; C190 -0.11 5.22 15.25; H191 1.59 7.29 17.17; H192 1.83 6.91 15.48; H193 1.99 5.62 16.68; H194 -1.09 4.78 15.16; H195 0.64 4.43 15.34; H196 0.81 5.80 14.09"}, "notes_on_the_results": {"doubts": ["Its saddle wasn't followed down to the reactants and the products.", "The search moved inhibitors by up to 2.5 Å across the face, and the energies include that. No barrier to those moves was calculated, so the layer may block more than this shows."]}}, {"sort": "scission of its Hf–NMe₂ bond", "equation": "Hf(NMe₂)₄ → Hf(NMe₂)₃* + NMe₂*", "outcome": "DFT converged a saddle, which in the learned potential leads from the whole precursor to the products.", "doubts": ["Some of these results are doubtful; see the notes after them."], "values": [{"quantity": "energy of the saddle, from the layer and the gas apart", "eV": {"r²SCAN+rVV10": 0.8, "optB88-vdW": 0.72, "rev-vdW-DF2": 1.14}, "agreement": "The slab's 3 methods with dispersion agree on the sign, and span 0.42 eV, or 52% of r²SCAN+rVV10's value."}, {"quantity": "barrier, from the bound precursor to the saddle", "eV": {"r²SCAN+rVV10": 1.69, "optB88-vdW": 1.81, "rev-vdW-DF2": 1.87}, "agreement": "The slab's 3 methods with dispersion span 0.18 eV, or 11% of r²SCAN+rVV10's value."}, {"quantity": "that top less the same reaction's on the clean face, each from its own reactants apart, in its own cell and at its own best site, which needn't be the same one", "eV": {"r²SCAN+rVV10": 4.38, "optB88-vdW": 3.68, "rev-vdW-DF2": 4.14}, "agreement": "The slab's 3 methods with dispersion agree on the sign, and span 0.70 eV, or 16% of r²SCAN+rVV10's value."}, {"quantity": "reaction energy with all the products on the surface, from the layer and the gas apart", "eV": {"r²SCAN+rVV10": 0.1, "optB88-vdW": -0.2, "rev-vdW-DF2": 0.27}, "agreement": "The slab's 3 methods with dispersion disagree on the sign, and span 0.47 eV, about a value near zero."}], "states": [{"state": "the reaction's top", "energy_eV": 0.8, "lengths_Å": {"Hf160–N162": 3.43, "N162–W67": 2.03}, "height_of_its_Hf_above_the_undisturbed_layer's_highest_heavy_atom_Å": -1.5, "bonded_neighbours_Å": {"W67": "N162 2.03, 10 W at 2.73 to 3.22", "Hf160": "N189 2.02, N180 2.05, N171 2.06, O107 2.10", "N162": "C163 1.43, C161 1.44, W67 2.03"}, "bader_charges_e": {"W67": 0.43, "Hf160": 2.45, "N162": -1.19}, "work_function_eV": 2.62, "dipole_e_Å": 1.99}, {"state": "the products on the surface", "energy_eV": 0.1, "lengths_Å": {"Hf160–N162": 4.93, "N162–W67": 2.19}, "height_of_its_Hf_above_the_undisturbed_layer's_highest_heavy_atom_Å": -1.0, "bonded_neighbours_Å": {"W67": "N162 2.19, 10 W at 2.69 to 3.18", "Hf160": "O107 1.98, N189 2.01, N180 2.04, N171 2.06", "N162": "C163 1.46, C161 1.46, W67 2.19, W72 2.25"}, "bader_charges_e": {"W67": 0.28, "Hf160": 2.44, "N162": -1.2}, "work_function_eV": 2.75, "dipole_e_Å": 1.89}], "notes_on_the_results": {"doubts": ["The search moved inhibitors by up to 2.8 Å across the face, and the energies include that. No barrier to those moves was calculated, so the layer may block more than this shows."]}}, {"sort": "an attack at the O that anchors the inhibitor, with a ligand going to the face's W", "equation": "[CH₂O]* + Hf(NMe₂)₄ → NMe₂* + [CH₂O]Hf(NMe₂)₃*"}], "rates": {"celsius": [150, 250, 350], "gas_pressure_Pa": 10, "log10_collisions_with_a_site_per_second": [4.1, 4.1, 4.0], "the_whole_molecule": {"vibrations": "estimated", "entropy_of_adsorption_J_per_mol_K_at_250_C_and_1_bar": -215, "desorption": {"log10_prefactor_per_second_at_250_C": 19.1, "arrhenius_activation_energy_eV_at_250_C": {"r²SCAN+rVV10": 0.78, "optB88-vdW": 0.98}, "log10_rate_constant_per_second": {"r²SCAN+rVV10": [9.8, 11.6, 12.8], "rev-vdW-DF2": [11.7, "at once", "at once"], "optB88-vdW": [7.4, 9.6, 11.1], "spread": [4.3, null, null]}}, "log10_share_of_sites_taken_if_it_did_not_react": {"r²SCAN+rVV10": [-5.6, -7.5, -8.7], "rev-vdW-DF2": [-7.5, -9.0, -10.0], "optB88-vdW": [-3.2, -5.5, -7.1], "spread": [4.3, 3.5, 2.9]}}, "reactions": [{"equation": "Hf(NMe₂)₄ → C₈H₂₃HfN₄* + H*, by C–H scission", "note": "By r²SCAN+rVV10 at 150 °C its H could return within a second, so its rate holds only if that H is carried off.", "vibrations": "estimated", "over_its_transition_state_from_the_bound_molecule": {"log10_prefactor_per_second_at_250_C": 10.4, "arrhenius_activation_energy_eV_at_250_C": {"r²SCAN+rVV10": 1.21, "rev-vdW-DF2": 1.32, "optB88-vdW": 1.34}, "log10_rate_constant_per_second": {"r²SCAN+rVV10": [-4.0, -1.3, 0.6], "rev-vdW-DF2": [-5.3, -2.3, -0.3], "optB88-vdW": [-5.6, -2.6, -0.5], "spread": [1.6, 1.3, 1.1]}}, "log10_reverse_rate_constant_per_second": {"r²SCAN+rVV10": [1.1, 3.4, 5.0], "rev-vdW-DF2": [2.7, 4.8, 6.1], "optB88-vdW": [3.4, 5.2, 6.5], "spread": [2.3, 1.8, 1.5]}, "log10_chance_that_a_colliding_molecule_reacts_before_it_leaves": {"r²SCAN+rVV10": [-13.8, -12.9, -12.2], "rev-vdW-DF2": [-17.0, -15.4, -14.3], "optB88-vdW": [-13.0, -12.2, -11.6], "spread": [4.0, 3.2, 2.7]}, "log10_rate_per_site_per_second_if_it_were_the_only_reaction": {"r²SCAN+rVV10": [-9.7, -8.8, -8.1], "rev-vdW-DF2": [-12.8, -11.3, -10.3], "optB88-vdW": [-8.8, -8.1, -7.6], "spread": [4.0, 3.2, 2.7]}}, {"equation": "Hf(NMe₂)₄ → Hf(NMe₂)₃* + NMe₂*", "note": "By r²SCAN+rVV10 at 150 °C its product mostly falls back, so its rate rests on the assumed further step, and would be higher if that is quicker.", "vibrations": "estimated", "over_its_transition_state_from_the_bound_molecule": {"log10_prefactor_per_second_at_250_C": 8.5, "log10_rate_constant_per_second": {"r²SCAN+rVV10": [-10.4, -6.8, -4.3], "rev-vdW-DF2": [-12.5, -8.5, -5.7], "optB88-vdW": [-11.8, -7.9, -5.3], "spread": [2.1, 1.7, 1.4]}}, "log10_rate_per_site_per_second_if_it_were_the_only_reaction": {"r²SCAN+rVV10": [-19.1, -19.0, -19.0], "rev-vdW-DF2": [-21.2, -20.7, -20.4], "optB88-vdW": [-15.6, -16.2, -16.5], "spread": [5.6, 4.5, 3.9]}}, {"equation": "[CH₂O]* + Hf(NMe₂)₄ → NMe₂* + [CH₂O]Hf(NMe₂)₃*, where the inhibitor's group is in square brackets", "note": "By r²SCAN+rVV10 at 150 °C its product mostly falls back, so its rate rests on the assumed further step, and would be higher if that is quicker.", "vibrations": "estimated", "over_its_transition_state_from_the_bound_molecule": {"log10_prefactor_per_second_at_250_C": 8.3, "log10_rate_constant_per_second": {"r²SCAN+rVV10": [-17.1, -12.2, -8.9], "rev-vdW-DF2": [-18.5, -13.4, -9.9], "optB88-vdW": [-17.4, -12.5, -9.2], "spread": [1.4, 1.2, 1.0]}}, "log10_rate_per_site_per_second_if_it_were_the_only_reaction": {"r²SCAN+rVV10": [-28.6, -27.0, -25.8], "rev-vdW-DF2": [-31.9, -29.6, -28.0], "optB88-vdW": [-27.6, -26.1, -25.1], "spread": [4.3, 3.5, 2.9]}}]}}, "on_the_layer_with_one_molecule_missing": {"the_layer_alone": {"room_above_the_roomiest_site_Å": 4.3, "work_function_eV": 3.3, "dipole_e_Å": 1.42}, "binding": {"value": {"quantity": "adsorption energy of the whole precursor, which is negative where it binds", "eV": {"r²SCAN+rVV10": -1.97, "optB88-vdW": -1.9, "rev-vdW-DF2": -1.56}, "agreement": "The slab's 3 methods with dispersion agree on the sign, and span 0.41 eV, or 21% of r²SCAN+rVV10's value."}, "held_by": "bonding of its Hf to an inhibitor's O and bonding of its N to the face's W", "shortest_distances_Å": {"its N to the face's W": 2.31, "its Hf to an inhibitor's O": 2.3}, "height_of_its_Hf_above_the_undisturbed_layer's_highest_heavy_atom_Å": -1.4, "bader_charge_of_the_bound_molecule_e": -0.02, "notes_on_the_results": {"doubts": ["The search met a form of the layer that lies 0.20 eV below the one that it was given, and its energies count from that."]}}, "reactions": [{"sort": "scission of one of its C–H bonds", "equation": "Hf(NMe₂)₄ → C₈H₂₃HfN₄* + H*, by C–H scission", "outcome": "DFT converged a saddle, which in the learned potential leads from the whole precursor to the products. On the way in between the inhibitors, the potential found no hump that lay above both its own top of the reaction and a level 1.1 eV under the gas.", "values": [{"quantity": "energy of the saddle, from the layer and the gas apart", "eV": {"r²SCAN+rVV10": -1.58, "optB88-vdW": -1.43, "rev-vdW-DF2": -1.17}, "agreement": "The slab's 3 methods with dispersion agree on the sign, and span 0.41 eV, or 26% of r²SCAN+rVV10's value."}, {"quantity": "barrier, from the bound precursor to the saddle", "eV": {"r²SCAN+rVV10": 0.39, "optB88-vdW": 0.46, "rev-vdW-DF2": 0.39}, "agreement": "The slab's 3 methods with dispersion span 0.07 eV, or 18% of r²SCAN+rVV10's value."}, {"quantity": "that top less the same reaction's on the clean face, each from its own reactants apart, in its own cell and at its own best site, which needn't be the same one", "eV": {"r²SCAN+rVV10": 2.04, "optB88-vdW": 1.49, "rev-vdW-DF2": 1.87}, "agreement": "The slab's 3 methods with dispersion agree on the sign, and span 0.55 eV, or 27% of r²SCAN+rVV10's value."}, {"quantity": "reaction energy with all the products on the surface, from the layer and the gas apart", "eV": {"r²SCAN+rVV10": -3.08, "optB88-vdW": -2.65, "rev-vdW-DF2": -2.47}, "agreement": "The slab's 3 methods with dispersion agree on the sign, and span 0.61 eV, or 20% of r²SCAN+rVV10's value."}], "states": [{"state": "the reaction's top", "energy_eV": -1.58, "lengths_Å": {"C165–H171": 1.47, "H171–W82": 1.84, "C165–W82": 2.51}, "height_of_its_Hf_above_the_undisturbed_layer's_highest_heavy_atom_Å": -1.4, "bonded_neighbours_Å": {"W82": "H171 1.84, C165 2.51, 10 W at 2.72 to 3.22", "C165": "H170 1.10, H169 1.10, N164 1.45, W82 2.51, Hf135 2.83", "H171": "W82 1.84, W81 2.13"}, "bader_charges_e": {"W82": 0.2, "C165": 0.11, "H171": -0.18}, "work_function_eV": 3.07, "dipole_e_Å": 1.62}, {"state": "the products on the surface", "energy_eV": -3.08, "lengths_Å": {"C165–H171": 4.45, "H171–W82": 3.76, "C165–W82": 2.3}, "height_of_its_Hf_above_the_undisturbed_layer's_highest_heavy_atom_Å": -1.4, "bonded_neighbours_Å": {"W82": "C165 2.30, 10 W at 2.67 to 3.19", "C165": "H169 1.13, H170 1.14, N164 1.47, W82 2.30, W77 2.39, W81 2.40", "H171": "W64 1.83, W69 2.01, W65 2.12"}, "bader_charges_e": {"W82": 0.19, "C165": -0.18, "H171": -0.44}, "work_function_eV": 3.18, "dipole_e_Å": 1.53}], "positions_Å": {"the reaction's top": "W77 -2.90 4.35 12.67; W81 -0.17 2.69 12.56; W82 -0.36 5.42 12.70; O132 -4.35 6.54 14.51; Hf135 -3.50 5.57 16.43; C136 -6.03 5.63 18.25; N137 -5.40 5.26 17.01; C138 -6.17 4.31 16.23; H139 -6.97 6.17 18.10; H140 -6.26 4.74 18.86; H141 -5.36 6.27 18.84; H142 -6.46 3.44 16.84; H143 -5.58 3.93 15.37; H144 -7.08 4.74 15.79; C145 -1.61 7.91 17.61; N146 -2.87 7.39 17.13; C147 -3.92 8.37 17.33; H148 -0.80 7.21 17.41; H149 -1.35 8.87 17.12; H150 -1.64 8.09 18.69; H151 -4.90 7.97 17.04; H152 -3.75 9.29 16.74; H153 -3.99 8.67 18.39; C154 -3.42 3.28 18.57; N155 -2.73 4.38 17.94; C156 -1.38 4.46 18.46; H157 -4.44 3.19 18.19; H158 -3.47 3.40 19.66; H159 -2.91 2.31 18.38; H160 -0.82 5.28 18.01; H161 -1.37 4.61 19.55; H162 -0.80 3.53 18.27; C163 -2.51 2.88 15.35; N164 -2.49 4.27 14.88; C165 -1.17 4.85 15.01; H166 -3.53 2.51 15.45; H167 -1.94 2.20 14.64; H168 -1.98 2.76 16.30; H169 -1.20 5.94 15.15; H170 -0.58 4.39 15.82; H171 -0.25 4.20 14.07"}, "notes_on_the_results": {"doubts": ["The search met a form of the layer that lies 0.20 eV below the one that it was given, and its energies count from that."]}}], "not_searched": ["No further reaction was searched, since in the learned potential the precursor reacts freely with the face itself."], "rates": {"celsius": [150, 250, 350], "gas_pressure_Pa": 10, "log10_collisions_with_a_site_per_second": [4.1, 4.1, 4.0], "the_whole_molecule": {"vibrations": "estimated", "entropy_of_adsorption_J_per_mol_K_at_250_C_and_1_bar": -302, "desorption": {"log10_prefactor_per_second_at_250_C": 23.6, "arrhenius_activation_energy_eV_at_250_C": {"r²SCAN+rVV10": 1.98, "rev-vdW-DF2": 1.56, "optB88-vdW": 1.9}, "log10_rate_constant_per_second": {"r²SCAN+rVV10": [0.1, 4.6, 7.6], "rev-vdW-DF2": [5.0, 8.6, 11.0], "optB88-vdW": [1.0, 5.3, 8.2], "spread": [4.9, 4.0, 3.4]}}, "log10_share_of_sites_taken_if_it_did_not_react": {"r²SCAN+rVV10": [0.0, -0.6, -3.6], "rev-vdW-DF2": [-0.9, -4.5, -6.9], "optB88-vdW": [0.0, -1.3, -4.2], "spread": [0.9, 3.9, 3.3]}}, "reactions": [{"equation": "Hf(NMe₂)₄ → C₈H₂₃HfN₄* + H*, by C–H scission", "vibrations": "estimated", "over_its_transition_state_from_the_bound_molecule": {"log10_prefactor_per_second_at_250_C": 13.1, "arrhenius_activation_energy_eV_at_250_C": {"r²SCAN+rVV10": 0.34, "rev-vdW-DF2": 0.34, "optB88-vdW": 0.42}, "log10_rate_constant_per_second": {"r²SCAN+rVV10": [9.1, 9.8, 10.4], "rev-vdW-DF2": [9.1, 9.9, 10.4], "optB88-vdW": [8.2, 9.1, 9.8], "spread": [0.9, 0.8, 0.6]}}, "log10_reverse_rate_constant_per_second": {"r²SCAN+rVV10": [-4.7, -1.2, 1.1], "rev-vdW-DF2": [-2.3, 0.7, 2.8], "optB88-vdW": [-1.4, 1.4, 3.4], "spread": [3.3, 2.6, 2.3]}, "log10_chance_that_a_colliding_molecule_reacts_before_it_leaves": {"r²SCAN+rVV10": [0.0, 0.0, 0.0], "rev-vdW-DF2": [0.0, 0.0, -0.7], "optB88-vdW": [0.0, 0.0, 0.0], "spread": [0.0, 0.0, 0.7]}, "log10_rate_per_site_per_second": {"r²SCAN+rVV10": [4.1, 4.1, 4.0], "rev-vdW-DF2": [4.1, 4.1, 3.3], "optB88-vdW": [4.1, 4.1, 4.0], "spread": [0.0, 0.0, 0.7]}}]}}, "run_times": ["annealing of the layer with the learned potential PET-MAD and D3(BJ), 2 runs (134 to 159 atoms): 499 to 557 s each on 16 vCPUs (AMD EPYC).", "search for the precursor's poses on the layer with the learned potential PET-MAD and D3(BJ), 2 runs (171 to 196 atoms): 1,078 to 1,216 s each on 16 vCPUs (AMD EPYC).", "search for the precursor's reaction in the layer with the learned potential PET-MAD and D3(BJ), 4 runs (171 to 196 atoms): 2,674 to 7,320 s each on 16 vCPUs (AMD EPYC).", "r²SCAN+rVV10 relaxation of a molecule in the DFT code, with the learned potential PET-MAD choosing the steps (37 atoms): 101 s on 16 vCPUs (AMD EPYC).", "r²SCAN+rVV10 single point of a molecule in the DFT code, with a search for lower electronic states (37 atoms): 54 s on 16 vCPUs (AMD EPYC).", "r²SCAN+rVV10 relaxation, with the learned potential PET-MAD choosing the steps, 20 runs (134 to 196 atoms): 113 to 1,646 s each on 16 vCPUs (AMD EPYC, Intel Xeon).", "anneals by molecular dynamics, and relaxations with a learned potential, and not DFT, 10 runs (171 to 196 atoms): 142 to 217 s each on one shared H100.", "r²SCAN+rVV10 single point, with a search for lower electronic states, 12 runs (134 to 196 atoms): 1,539 to 2,018 s each on 16 vCPUs (AMD EPYC).", "r²SCAN+rVV10 search for a saddle in the DFT code, with the learned potential PET-MAD choosing the steps, 7 runs (171 to 196 atoms): 295 to 2,532 s each on 16 vCPUs (AMD EPYC).", "rev-vdW-DF2 single point, with a search for lower electronic states, 12 runs (134 to 196 atoms): 601 to 1,296 s each on 16 vCPUs (AMD EPYC, Intel Xeon).", "optB88-vdW single point, with a search for lower electronic states, 12 runs (134 to 196 atoms): 646 to 1,213 s each on 16 vCPUs (AMD EPYC, Intel Xeon).", "rev-vdW-DF2 single point of a molecule in the DFT code, with a search for lower electronic states (37 atoms): 31 s on 16 vCPUs (AMD EPYC).", "optB88-vdW single point of a molecule in the DFT code, with a search for lower electronic states (37 atoms): 23 s on 16 vCPUs (AMD EPYC)."]}